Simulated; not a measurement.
{"formula": "Sr2Si5N8", "space_group": "Pmn2_1", "property": "relaxed structure and ground state", "method": {"name": "PBEsol", "program": "dft", "in_general": "The crystal is relaxed with density functional theory in a plane-wave PAW code, using PBEsol, a GGA functional, with spin. DFT starts from a learned potential's guess (PET-MAD or PET-OMat) where that lies near the starting structure, and from the starting structure too where the guess goes far. A few collinear magnetic orders are tried wherever a moment survives, and the relaxation keeps the starting symmetry unless such an order lowers it. All this is at 0 K, for perfectly ordered crystals, without zero-point energy, spin–orbit coupling, a Hubbard U or long-range dispersion forces."}, "structure": {"cell": {"a": 5.704, "b": 6.83, "c": 9.34}, "sites": [["Sr", "2a", 0, 0.1169, 0], ["Sr", "2a", 0, 0.1272, 0.3685], ["Si", "2a", 0, 0.5802, 0.9076], ["Si", "2a", 0, 0.5984, 0.4662], ["Si", "2a", 0, 0.9453, 0.6911], ["Si", "4b", 0.2478, 0.6677, 0.1854], ["N", "2a", 0, 0.4128, 0.5946], ["N", "2a", 0, 0.5723, 0.0969], ["N", "2a", 0, 0.8111, 0.8479], ["N", "2a", 0, 0.8272, 0.5291], ["N", "4b", 0.2501, 0.0856, 0.6969], ["N", "4b", 0.2497, 0.5562, 0.3574]], "relaxed_in": "PBEsol", "starting_structure": "a calculated one from the Materials Project", "before_relaxation": {"space_group": "Pmn2_1", "cell": {"a": 5.708, "b": 6.839, "c": 9.331}, "sites": [["Sr", "2a", 0, 0.1175, 0], ["Sr", "2a", 0, 0.1288, 0.3683], ["Si", "2a", 0, 0.5801, 0.907], ["Si", "2a", 0, 0.5981, 0.4662], ["Si", "2a", 0, 0.9453, 0.6907], ["Si", "4b", 0.2483, 0.6672, 0.1852], ["N", "2a", 0, 0.4141, 0.5949], ["N", "2a", 0, 0.5747, 0.0964], ["N", "2a", 0, 0.8091, 0.8459], ["N", "2a", 0, 0.8251, 0.5301], ["N", "4b", 0.247, 0.0873, 0.6963], ["N", "4b", 0.2494, 0.5559, 0.3571]]}}, "values": {"volume_Å3_per_atom": 12.13, "density_g_per_cm3": 3.9, "formation_energy_eV_per_atom": -1.313, "band_gap_eV": 3.17, "least_direct_gap_eV": 3.2, "magnetic_order": "none"}, "notes_on_the_results": {"notes": ["Relaxed Sr₂Si₅N₈: space group Pmn2_1, 30 atoms in the primitive cell, 12.13 Å³ per atom, 3.90 g/cm³", "Neighbours: Sr1 has 10 N at 2.53 to 3.24 Å and 1 Si at 3.11 Å [1 more N at 3.83 Å]. Sr2 has 8 N (6 at 2.54 to 2.89 and 2 at 3.26 Å) and 4 Si (1 at 3.26, 2 at 3.34 and 1 at 3.35 Å) [2 more N at 3.39 Å]. Si1, Si2 and Si3 have 4 N at 1.67 to 1.77 Å [SiN₄ tetrahedron, angles 104 to 120°]. Si4 has 4 N (1 at 1.69, 2 at 1.76 and 1 at 1.78 Å) [SiN₄ tetrahedron, angles 106 to 114°]. N1 has 3 Si (1 at 1.74 and 2 at 1.76 Å) and 1 Sr at 2.87 Å. N2 has 3 Si (2 at 1.76 and 1 at 1.77 Å) and 1 Sr at 3.24 Å. N3 and N4 have 2 Si at 1.67 to 1.73 Å (139 to 141° apart) and 3 Sr (1 at 2.53 to 2.54 and 2 at 2.89 Å). N5 has 2 Si at 1.69 and 1.72 Å (124° apart) and 3 Sr (1 at 2.59, 1 at 2.71 and 1 at 3.18 Å). N6 has 3 Si (2 at 1.77 and 1 at 1.78 Å) and 2 Sr at 2.97 and 3.26 Å. The shortest Si–Si distance is 2.83 Å and Sr–Sr 3.44 Å.", "Formation energy: −1.313 eV per atom, from fcc Sr (space group Fm-3m), Si (space group Fd-3m) and N₂ molecules.", "Magnetism: no moments survive from a start with parallel spins.", "Band gap (PBEsol): 3.17 eV, indirect, from a point near k = (0, 0.2, 0) to Γ. At their nearest, the two edges' k-points lie 0.18 Å⁻¹ apart. The least direct gap is 3.20 eV, at Γ. Here k is in the reciprocal axes of the conventional cell."]}, "run_times": {"this_calculation": ["PBEsol single point, 2 runs (30 atoms): 21 s (120 k-points) and 51 s (36 k-points, spin-polarised) on 4 vCPUs (AMD EPYC).", "PBEsol relaxation (30 atoms, 36 k-points, 6 steps): 9 s on 16 vCPUs (AMD EPYC).", "PBEsol single point with band energies (30 atoms, 36 k-points, bands at 56 k-points): 11 s on 16 vCPUs (AMD EPYC).", "PBEsol single point with band energies (30 atoms, 36 k-points, bands at 12 k-points): 33 s on 4 vCPUs (AMD EPYC).", "Together these used 12 vCPU-minutes."]}}